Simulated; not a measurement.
{"formula": "CsYZnBr6", "space_group": "P312", "property": "band gap", "method": {"name": "HSE06, without phonons or spin–orbit coupling, but for the values that name the coupling", "program": "dft"}, "notes": ["The change that spin–orbit coupling makes to the gap is from HSE06 made self-consistent with it."], "values": {"band_gap_eV": 4.69, "gap_type": "direct", "valence_top_at": "Γ", "conduction_bottom_at": "Γ", "least_direct_gap_eV": 4.69, "band_gap_with_spin_orbit_eV": 4.53, "least_direct_gap_with_spin_orbit_eV": 4.53}, "structure": {"cell": {"a": 6.962, "c": 8.094}, "sites": [["Cs", "1a", 0, 0, 0], ["Y", "1d", "1/3", "2/3", 0.5], ["Zn", "1f", "2/3", "1/3", 0.5], ["Br", "6l", 0.3745, 0.0181, 0.692]], "relaxed_in": "r²SCAN+rVV10", "starting_structure": "a calculated one from the Alexandria database"}, "ground_state": {"method": "r²SCAN+rVV10", "program": "dft", "energy_above_hull_meV_per_atom": 68, "band_gap_eV": 3.95, "magnetic_order": "none"}, "notes_on_the_results": {"notes": ["The valence bands are as high at A, to within 0.01 eV."], "on_the_method": {"known_error": "In our tests on ten ionic halides to which it gave 4 to 6 eV, HSE06 was 1.1 to 2.6 eV narrower than the measured band gap."}}, "run_times": {"this_property": ["HSE06 single point with band energies, 2 runs (9 atoms): 26 s (12 k-points, bands at 4 k-points) and 47 s (3×3×3 k-mesh, bands at 5 k-points) on 16 vCPUs (Intel Xeon).", "r²SCAN+SOC single point with band energies (9 atoms, 3×3×3 k-mesh, with a search for the band edges over many further k-points): 9 s on 16 vCPUs (Intel Xeon).", "HSE06+SOC single point with band energies (9 atoms, 12 k-points, bands at 2 k-points): 2.2 min on 16 vCPUs (Intel Xeon).", "r²SCAN single point, 2 runs (9 atoms): 11 s (48 k-points) and 12 s (150 k-points) on 4 vCPUs (Intel Xeon).", "r²SCAN single point with band energies, 2 runs (9 atoms, 48 k-points): 16 s (bands at 13 k-points) and 24 s (bands at 38 k-points) on 4 vCPUs (Intel Xeon).", "Together these used 61 vCPU-minutes."]}}